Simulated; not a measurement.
{"formula": "ScHfZnGa", "space_group": "P4mm", "property": "optical response and colour of a metal", "method": {"name": "r²SCAN", "program": "dft", "known_error": "In our tests on 21 metals, its reflectance near 633 nm missed the measured one by 4 percentage points in the median, but by 19 to 28 in copper, TiN and AuAl₂, and in an earlier test by 38 in VN."}, "notes": ["The spectrum is that of independent particles, without local fields or spin–orbit coupling. The free electrons' damping isn't calculated, but taken as 0.1 eV. The transitions between bands are smeared by 0.1 eV, and their lifetimes, which would smooth peaks and dips, are left out.", "A reflectance is a flat surface's at normal incidence, and the colour is that of its mirror reflection in daylight. They and ε are means over polarisations. The film is free-standing and has that mean ε, and the sunlight is AM1.5G. The sphere is far smaller than the wavelength, and a value for a range is a mean over photon energy.", "These are the figures of the magnetic order that is given, and can change much with that order. The plasma energy and colour can be far off if the moments are false.", "The lowest plasmon is taken as the first energy at which ε₁ rises through zero with an ε₂ under 2, or under 5 if that zero is sharp. The strongest peak of energy loss can lie far higher. Over 8 eV ε₁ often grazes zero, so the plasmon can be many eV wide, and another zero could have counted. Its energy hasn't been tested against measurement."], "caution": "The crystal's structure or ground state is in some doubt; see the notes after the results.", "structure": {"cell": {"a": 3.285, "c": 6.692}, "sites": [["Sc", "1a", 0, 0, 0], ["Hf", "1a", 0, 0, 0.4936], ["Zn", "1b", 0.5, 0.5, 0.2466], ["Ga", "1b", 0.5, 0.5, 0.7486]], "relaxed_in": "r²SCAN", "starting_structure": "a calculated one from the Alexandria database"}, "values": {"unscreened_plasma_energy_of_free_electrons_eV": 2.46, "least_unscreened_plasma_energy_over_polarisations_eV": 2.13, "polarisation_of_plasmon_and_onset": "across c", "lowest_plasmon_eV": 15.09, "interband_onset_eV": null, "reflectance_percent": {"450 nm": 54, "550 nm": 59, "633 nm": 62, "650 nm": 62}, "permittivity_at_633_nm": {"ε1": -1.9, "ε2": 33}, "interband_ε2": {"0.5 eV": 43, "0.75 eV": 27, "1 eV": 21, "1.25 eV": 27, "1.5 eV": 38, "2 eV": 31, "3 eV": 14, "5 eV": 6.2}, "plasmonic_quality_−ε1/ε2_at_633_nm": 0.06, "colour_CIELAB": {"L*": 82, "a*": 1, "b*": 5, "C*": 5}, "sunlight_absorbed_by_an_opaque_piece_percent": 43, "daylight_through_a_10_nm_film_percent": 18, "width_of_hyperbolic_range_eV": 0.0, "absorption_of_a_small_sphere_in_water_um2_per_um3": {"400 to 700 nm": 14, "700 to 1350 nm": 3.1}, "mean_interband_ε2_from_800_to_2500_nm": 29}, "ground_state": {"method": "r²SCAN", "program": "dft", "energy_above_hull_meV_per_atom": 82, "magnetic_order": "ferromagnetic", "kind_of_order_is_decided_in_this_method": false}, "notes_on_the_results": {"notes": ["The free electrons' plasma energy is 2.46 eV (2.6 across c and 2.1 along c). The plasmon is given for light polarised across c, where the crystal conducts best. That polarisation's ε₁ first rises through zero at 0.59 eV, but with an ε₂ of 42 that is too damped to count as a plasmon. The lowest zero that is sharp, or has little loss, is the plasmon at 15.09 eV.", "Up to 8 eV, the mean ε₂ of the transitions between bands has local peaks of 38 at 1.6 eV and 8.1 at 7.2 eV. For light polarised across c, the ε₂ of the transitions between bands is already over 1 at 0.3 eV, the lowest energy that is looked at, so no onset is given. A clear window, in which it stays under 1 just above the plasmon, is looked for only where the plasmon lies under 5 eV.", "The absorption of a small sphere of it in water has no strong, clear peak between 0.5 and 5 eV, but rises to 80 μm² per μm³ by 5 eV. The sphere's plasmon needs ε₁ near −3.5 and a small ε₂.", "From 0.32 eV to 0.59 eV, ε₁ is negative for one polarisation and positive for another, and that is the widest of several such stretches. But to count as hyperbolic it has to be larger in size than ε₂ in both, and no such range is 0.05 eV wide. Within that stretch it comes nearest at 0.38 eV, where ε is −10 + 69i across c and 7.3 + 46i along c.", "The remaining notes are on the crystal's structure and ground state.", "The magnetic order is undecided, since the lowest states are too close to rank with confidence. DFT often gives a metal weak moments that the real one lacks, so this one's may not be real."]}, "run_times": {"this_property": ["r²SCAN single point with independent-particle optics (4 atoms, 2,744 k-points, 65 bands, k·p interpolation between the k-points, spin-polarised): 2.2 min on 4 vCPUs (Intel Xeon)."]}}